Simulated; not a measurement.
{"formula": "InTi4Te8", "space_group": "R3m", "property": "orbital make-up of the electronic states", "method": {"name": "r²SCAN+rVV10, with Löwdin's projections of the states", "program": "our DFT code", "known_error": "In our tests on 61 crystals, our DFT code and VASP agreed within 0.05 eV on a centre and 1 point on a share nine times in ten, but another choice of orbitals often changes a share by 10 to 60% of itself, and typically moves a centre by 0.1 eV, or by 0.3 for an early metal's d and 0.7 for a metal's p."}, "notes": ["Our DFT code projects the states on free atoms' orbitals, made orthogonal by Löwdin's method, and our own script averages over energy, so counts and shares are approximate.", "A shell's centre is the mean energy of the middle 80% of its filled states, over all its element's atoms, and its marks are the means around their 10% and 90% points. Its count includes its share of the bonds, so a formally empty shell has one too.", "Energies are from the valence-band top, and states are counted down to −17 eV. A shell may have gaps between its marks, so its centre is a mean and needn't be a level. Weight in a distant band can pull a mark far out, and the centre too.", "The shares of the highest filled and the lowest empty state are means over any states that are degenerate with them. Those within 0.3 eV can differ, since a flatter band nearby can outweigh that state.", "The rest of the states lies in shells that aren't named, such as most elements' outer s, or in no orbital, as between the atoms. Most metals' empty p shells aren't projected on, so their neighbours' counts and shares take in part of that weight.", "These states are calculated without spin–orbit coupling, which would split In 5p and Te 5p, and could mix or swap the make-up of the band edges.", "The remaining notes are on the crystal's structure and ground state.", "r²SCAN+rVV10 can choose the wrong magnetic order, or give one to a crystal that really has none."], "caution": "The crystal's structure or ground state is in some doubt; see the notes after the results.", "values": {"filled_shells": {"In 5s": {"electrons_per_atom": 1.1, "centre_eV": -6.38, "lower_mark_eV": -11.6, "upper_mark_eV": -2.7}, "In 5p": {"electrons_per_atom": 1.8, "centre_eV": null, "lower_mark_eV": null, "upper_mark_eV": -1.1}, "Ti 3d": {"electrons_per_atom": 2.8, "centre_eV": -1.78, "lower_mark_eV": -5.0, "upper_mark_eV": -0.1}, "Te 5s": {"electrons_per_atom": 1.8, "centre_eV": -11.06, "lower_mark_eV": -11.9, "upper_mark_eV": -8.6}, "Te 5p": {"electrons_per_atom": 4.4, "centre_eV": -2.65, "lower_mark_eV": -4.6, "upper_mark_eV": -1.1}}, "shares_within_0.3_eV_of_the_valence_band_top_percent": {"Ti 3d": 80, "Te 5p": 15, "In 5p": 1, "Te 5s": 1, "the rest": 3}, "shares_within_0.3_eV_of_the_conduction_band_bottom_percent": {"Ti 3d": 86, "Te 5p": 8, "In 5p": 1, "Te 5s": 1, "In 5s": 1, "the rest": 3}, "shares_of_the_highest_filled_state_percent": {"Ti 3d": 89, "Te 5p": 9, "the rest": 2}, "shares_of_the_lowest_empty_state_percent": {"Ti 3d": 76, "Te 5p": 9, "In 5s": 5, "In 5p": 3, "Te 5s": 2, "the rest": 6}}, "structure": {"cell": {"a": 8.047, "c": 19.854}, "sites": [["In", "3a", 0, 0, 0], ["Ti", "3a", 0, 0, 0.3818], ["Ti", "9b", 0.1924, 0.8076, 0.1988], ["Te", "3a", 0, 0, 0.1379], ["Te", "3a", 0, 0, 0.6261], ["Te", "9b", 0.1695, 0.8305, 0.4489], ["Te", "9b", 0.1833, 0.8167, 0.9463]], "relaxed_in": "r²SCAN+rVV10", "starting_structure": "a calculated one from the Alexandria database"}, "ground_state": {"method": "r²SCAN+rVV10", "program": "our DFT code", "energy_above_hull_meV_per_atom": 19, "magnetic_order": "antiferromagnetic"}, "notes_on_the_results": {"notes": ["Part of In 5p lies far down, among the s bands, which pull its lower mark down to −11.4 eV, and can pull its centre too, which comes out at −5.08 eV, so neither is given as a value.", "The remaining notes are on the crystal's structure and ground state.", "The crystal's relaxation began in space group F-43m with 13 atoms in the primitive cell, and didn't keep that symmetry.", "Against the structure on which the magnetic orders were first compared, the lowest one's relaxation shifts atoms by up to 0.11 Å.", "Calculated moments can open a gap as narrow as this crystal's in one that is really a metal, as r²SCAN's do in TaSe₂, though a real gap may also be wider."]}, "run_times": {"this_property": ["Our DFT code, r²SCAN+rVV10 single point with density of states (26 atoms, 5×5×5 k-mesh, 8×8×8 k-mesh for the density of states, spin-polarised): 8.9 min on 16 vCPUs (Intel Xeon)."]}}